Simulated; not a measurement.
{"formula": "Ba2CrZrO6", "space_group": "I4/mmm", "property": "effective masses", "method": {"name": "r²SCAN+U without spin–orbit coupling or phonons, as the bare bands' conductivity masses, averaged over each edge's carriers at 300 K", "program": "The DFT code and BoltzTraP2 26.3.1"}, "notes": ["A carrier's mass is the harmonic mean over directions.", "The distance to the next band is the least at one k-point, among the states within 0.1 eV of the edge.", "The moments are held in their order, which a real crystal may have lost at 300 K. Another order, even of nearly the same energy, can halve or double a heavy mass.", "Values are capped at 50 mₑ. A heavier mass is only rough, and the interpolation's noise can make it far too light.", "These masses can depend strongly on the U, and with the same U two codes differed by a quarter in one of our tests. Real carriers in such a crystal may hop as small polarons, which are left out.", "The remaining notes are on the crystal's structure and ground state.", "r²SCAN+U can choose the wrong magnetic order, or give one to a crystal that really has none.", "With a U, an order of the d orbitals can distort a crystal far more than it really does."], "caution": "Some of these results are doubtful; see the notes after them.", "values": {"electron_mass_mₑ": 0.8, "electron_masses_by_direction_mₑ": {"in the ab plane": 0.53, "along c": "over 50"}, "electron_density_of_states_mass_mₑ": 1.6, "effective_density_of_conduction_states_at_300_K_per_cm3": 5.2e+19, "distance_to_the_next_conduction_band_of_its_spin_eV": 1.45, "hole_mass_mₑ": 3.3, "hole_masses_by_direction_mₑ": {"in the ab plane": 4.4, "along c": 2.2}, "hole_density_of_states_mass_mₑ": 5.1, "effective_density_of_valence_states_at_300_K_per_cm3": 2.9e+20, "distance_to_the_next_valence_band_of_its_spin_eV": 0.0}, "structure": {"cell": {"a": 5.701, "c": 8.201}, "sites": [["Ba", "4d", 0, 0.5, 0.25], ["Cr", "2a", 0, 0, 0], ["Zr", "2b", 0, 0, 0.5], ["O", "4e", 0, 0, 0.2454], ["O", "8h", 0.2379, 0.2379, 0]], "relaxed_in": "r²SCAN+U (U = 1 eV on Cr)", "starting_structure": "a calculated one from the Alexandria database"}, "ground_state": {"method": "r²SCAN+U", "program": "dft", "energy_above_hull_meV_per_atom": 46, "magnetic_order": "antiferromagnetic"}, "notes_on_the_results": {"notes": ["Electrons: 0.53 mₑ in the ab plane and 150 along c, with a harmonic mean of 0.80. Their density-of-states mass, with all bands and valleys, is 1.63 mₑ. At the edge's own wavevector, the next band of its spin lies 1.46 eV higher. Among the states within 0.1 eV of the edge, that vertical distance falls to about 1.45 eV.", "Two bands of one spin meet at the valence top, to within 5 meV.", "The gap of these bands, 0.32 eV, is well under HSE06's, 1.79, but HSE06 can overstate the gaps of such compounds, so either may be the nearer.", "The real crystal may be a metal, without these band edges.", "The magnetic cell is twice as large as the crystal's primitive cell. That folds the bands, so the next band can be the same one, brought from another wavevector.", "The remaining notes are on the crystal's structure and ground state.", "The crystal's structure is within 0.1 Å of space group Fm-3m.", "The crystal's relaxation began in space group Fm-3m with 10 atoms in the primitive cell, and didn't keep that symmetry.", "The pattern of the opposed spins is in doubt, since the order that was lowest in rougher runs seems to lack a change of structure by which the ground state gained.", "Against the structure on which the magnetic orders were first compared, the lowest one's relaxation strains the crystal by up to 1.2% and shifts atoms by up to 0.04 Å.", "In our tests on oxides of tetravalent or pentavalent Cr, so narrow a gap in r²SCAN with a U was typically a quarter of HSE06's. So it may be several times too narrow, though the only one that we could set against measurement was too wide."], "on_the_method": {"known_error": "We have no test on magnets or on bands as narrow as its holes', whose masses depend strongly on the functional and the U, and whose real carriers often hop as small polarons."}}, "run_times": {"this_property": ["r²SCAN+U single point with band energies, 7 runs (20 atoms, 200 k-points, spin-polarised): from 25 s (bands at 30 k-points) to 86 s (bands at 320 k-points) on 16 vCPUs (AMD EPYC), summing to 5.5 min.", "BoltzTraP2, band interpolation and Boltzmann transport (20 atoms, 14 bands, 293 irreducible k-points): 11 s on 4 vCPUs (AMD EPYC).", "Together these used 89 vCPU-minutes."]}}